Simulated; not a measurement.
{"formula": "SrCaNF", "space_group": "R3m", "property": "second-order optical susceptibility", "method": {"name": "r²SCAN perturbation theory to third order, for the electrons at low frequency with the ions held", "program": "The DFT code, with our own scripts for the figures over directions", "known_error": "In our tests on 17 crystals with gaps over 1.5 eV in r²SCAN, a main entry was typically 15% from the one measured with infrared light and at worst 3 times it, in NaNO₂, and small entries were far rougher."}, "notes": ["The response has local fields but no excitons, and keeps r²SCAN's own gap, which is about 2.2 eV on its k-mesh, though a mesh can miss the band edges.", "d is half of χ⁽²⁾, in Voigt's notation with x along a and z along c. Symmetry, and Kleinman's at low frequency, gives the entries that aren't listed, and all change sign in the inverted crystal.", "A powder's d is Kurtz and Perry's root mean square over orientations, which ignores phase matching. The largest d is a size, without its sign.", "Miller's ratio is the powder's d over the cube of the mean linear susceptibility.", "The remaining notes are on the crystal's structure and ground state.", "The gap in r²SCAN is typically 20 to 30% too narrow, by our tests."], "values": {"powder_d_pm_per_V": 8.06, "largest_d_with_pump_and_harmonic_polarised_alike_pm_per_V": 12.1, "light_polarised_for_that_d": "at θ = 64° from z and φ = 30° from x", "d_pm_per_V": {"d31": 6.89, "d22": -6.73, "d33": -1.57}, "refractive_indices_for_light_polarised": {"across c": 2.099, "along c": 1.91}, "miller_ratio_pm_per_V": 0.257}, "structure": {"cell": {"a": 3.644, "c": 17.791}, "sites": [["Sr", "3a", 0, 0, 0], ["Ca", "3a", 0, 0, 0.4805], ["N", "3a", 0, 0, 0.7462], ["F", "3a", 0, 0, 0.2378]], "relaxed_in": "r²SCAN", "starting_structure": "a calculated one from the Open Quantum Materials Database"}, "ground_state": {"method": "r²SCAN", "program": "dft", "energy_above_hull_meV_per_atom": 21, "magnetic_order": "none"}, "run_times": {"this_property": ["r²SCAN DFPT Raman tensors and χ⁽²⁾ with their ground state (4 atoms, 7×7×7 k-mesh, further k-points of its own for the field's response): 22 s on 16 vCPUs (AMD EPYC)."]}}